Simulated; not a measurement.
{"formula": "Cu2MnCl4", "space_group": "Cmmm", "property": "effective masses", "method": {"name": "r²SCAN+U without spin–orbit coupling or phonons, as the bare bands' conductivity masses, averaged over each edge's carriers at 300 K", "program": "The DFT code and BoltzTraP2 26.3.1", "known_error": "We have no test on magnets, whose masses depend strongly on the functional and the U."}, "notes": ["A carrier's mass is the harmonic mean over directions.", "The distance to the next band is the least at one k-point, among the states within 0.1 eV of the edge.", "The moments are held in their order, which a real crystal may have lost at 300 K. Another order, even of nearly the same energy, can halve or double a heavy mass.", "These masses can depend strongly on the U, and with the same U two codes differed by a quarter in one of our tests. Real carriers in such a crystal may hop as small polarons, which are left out.", "The remaining notes are on the crystal's structure and ground state.", "r²SCAN binds monovalent Cu in halides too weakly against divalent Cu and the metal, by 0.3 to 0.5 eV for each Cu atom in our tests against measurement. So it makes the real CuCl, CuBr and CuI unstable, and halides with less Cu too stable.", "In our tests on five chlorides and bromides, the gap in r²SCAN with a U was up to 1.5 eV too narrow.", "r²SCAN+U can choose the wrong magnetic order, or give one to a crystal that really has none."], "caution": "Some of these results are doubtful; see the notes after them.", "structure": {"cell": {"a": 7.096, "b": 10.43, "c": 3.873}, "sites": [["Cu", "4i", 0, 0.1531, 0], ["Mn", "2c", 0.5, 0, 0.5], ["Cl", "4g", 0.2532, 0, 0], ["Cl", "4j", 0, 0.2628, 0.5]], "relaxed_in": "r²SCAN+U (U = 1.7 eV on Mn)", "starting_structure": "a calculated one from the Materials Project"}, "values": {"electron_mass_mₑ": 0.36, "electron_masses_by_direction_mₑ": {"along a": 0.33, "along b": 0.36, "along c": 0.39}, "electron_density_of_states_mass_mₑ": 0.35, "effective_density_of_conduction_states_at_300_K_per_cm3": 5.2e+18, "distance_to_the_next_conduction_band_of_its_spin_eV": 0.32, "hole_mass_mₑ": 2.9, "hole_masses_by_direction_mₑ": {"along c": 1.1, "along b": 15, "along a": 43}, "hole_density_of_states_mass_mₑ": 8.4, "effective_density_of_valence_states_at_300_K_per_cm3": 6.2e+20, "distance_to_the_next_valence_band_of_its_spin_eV": 0.0}, "ground_state": {"method": "r²SCAN+U", "program": "dft", "energy_above_hull_meV_per_atom": 51, "magnetic_order": "antiferromagnetic"}, "notes_on_the_results": {"notes": ["HSE06 puts a band edge in another valley, so the masses may differ from these.", "The gap of these bands, 1.95 eV, is well under HSE06's, 3.29, but HSE06 can overstate the gaps of such compounds, so either may be the nearer.", "The magnetic cell is twice as large as the crystal's primitive cell. That folds the bands, so the next band can be the same one, brought from another wavevector.", "The remaining notes are on the crystal's structure and ground state.", "The crystal's relaxation moved far from the starting structure.", "The crystal's relaxation began in space group Amm2 with 7 atoms in the primitive cell, and ended within 0.03 Å of the higher symmetry of space group Cmmm."]}, "run_times": {"this_property": ["r²SCAN+U single point with band energies, 6 runs (14 atoms, 144 k-points, spin-polarised): from 11 s (bands at 45 k-points) to 50 s (bands at 320 k-points) on 16 vCPUs, summing to 2.8 min.", "BoltzTraP2, band interpolation and Boltzmann transport (14 atoms, 24 bands, 447 irreducible k-points): 36 s on 4 vCPUs (AMD EPYC).", "Together these used 47 vCPU-minutes."]}}